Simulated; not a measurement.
{"series": "Monolayers with As on the site of a cation beside a vacancy on the site of an anion", "what_changes": "the host", "about": "These values are gathered from the members' own records, and the series may have further members that aren't given here. A pair of members is compared in the methods that have both. The methods disagree on it if two put it in opposite orders, each by more than any stated margin, and it's otherwise too close to tell if one is within that margin. Signs are counted likewise. A percentage is null where the mean size is within the margin. Agreement between methods doesn't show that they're right.", "quantities": [{"quantity": "the neutral defect's formation energy, with every element from its own phase, in eV", "methods_and_checks": ["Plane-wave DFT, of single defects or pairs in free-standing monolayers, in cells of 72 to 252 sites at Γ, with no spin–orbit coupling. Each charge's lowest shape and spin was searched for, and charged cells are corrected to a lone defect. HSE06, r²SCAN+rVV10 and rev-vdW-DF2 are relaxed on their own lattices. The screened hybrid, whose exact exchange follows the sheet's screening, is a single point on HSE06's structure. X_Y is X on a site of Y, v a vacancy, ad an adatom and i an interstitial. The levels missed their lab check, by about 15% of the gap against 12 that were measured on substrates, and ordered those no better than chance. HSE06's type of doping was right in 24 of 26 cases. No formation energy was checked against a measurement."], "members": [{"member": "As_B–v_N in h-BN", "HSE06": 8.95, "r²SCAN+rVV10": 8.93, "rev-vdW-DF2": 8.67}, {"member": "As_In–v_Se in InSe", "HSE06": 3.55, "r²SCAN+rVV10": 3.58, "rev-vdW-DF2": 2.92}, {"member": "As_Sn–v_S in SnS₂", "HSE06": 2.8, "r²SCAN+rVV10": 3.06, "rev-vdW-DF2": 2.38}], "agreement": {"margin": 0.1, "all methods": {"on_each_member's_sign": {"agree": 3, "disagree": 0}, "on_each_pair's_order": {"agree": 3, "disagree": 0}}, "r²SCAN+rVV10 against HSE06": {"on_each_member's_sign": {"agree": 3, "disagree": 0}, "on_each_pair's_order": {"agree": 3, "disagree": 0}, "mean_difference": 0.09, "mean_absolute_difference_as_percent_of_the_mean_size": 2.0, "mean_absolute_difference_in_changes_between_members_as_percent_of_their_mean_size": 4.6}, "rev-vdW-DF2 against HSE06": {"on_each_member's_sign": {"agree": 3, "disagree": 0}, "on_each_pair's_order": {"agree": 3, "disagree": 0}, "mean_difference": -0.443, "mean_absolute_difference_as_percent_of_the_mean_size": 8.7, "mean_absolute_difference_in_changes_between_members_as_percent_of_their_mean_size": 5.7}}}, {"quantity": "the (+1/0) level, in eV above the middle of each method's own gap", "methods_and_checks": ["Plane-wave DFT, of single defects or pairs in free-standing monolayers, in cells of 72 to 252 sites at Γ, with no spin–orbit coupling. Each charge's lowest shape and spin was searched for, and charged cells are corrected to a lone defect. HSE06, r²SCAN+rVV10 and rev-vdW-DF2 are relaxed on their own lattices. The screened hybrid, whose exact exchange follows the sheet's screening, is a single point on HSE06's structure. X_Y is X on a site of Y, v a vacancy, ad an adatom and i an interstitial. The levels missed their lab check, by about 15% of the gap against 12 that were measured on substrates, and ordered those no better than chance. HSE06's type of doping was right in 24 of 26 cases. No formation energy was checked against a measurement."], "members": [{"member": "As_B–v_N in h-BN", "note": "HSE06's gap is 5.67 eV.", "HSE06": -1.09, "screened hybrid": -0.99, "r²SCAN+rVV10": -1.42, "rev-vdW-DF2": -1.14}, {"member": "As_In–v_Se in InSe", "note": "HSE06's gap is 2.27 eV.", "HSE06": -0.5, "screened hybrid": -0.51, "r²SCAN+rVV10": -0.59, "rev-vdW-DF2": -0.47}, {"member": "As_Sn–v_S in SnS₂", "note": "HSE06's gap is 2.52 eV.", "HSE06": 0.69, "screened hybrid": 0.63, "r²SCAN+rVV10": 0.5, "rev-vdW-DF2": 0.4}], "agreement": {"margin": 0.1, "all methods": {"on_each_member's_sign": {"agree": 3, "disagree": 0}, "on_each_pair's_order": {"agree": 3, "disagree": 0}}, "screened hybrid against HSE06": {"on_each_member's_sign": {"agree": 3, "disagree": 0}, "on_each_pair's_order": {"agree": 3, "disagree": 0}, "mean_difference": 0.01, "mean_absolute_difference_as_percent_of_the_mean_size": 7.5, "mean_absolute_difference_in_changes_between_members_as_percent_of_their_mean_size": 9.0}, "r²SCAN+rVV10 against HSE06": {"on_each_member's_sign": {"agree": 3, "disagree": 0}, "on_each_pair's_order": {"agree": 3, "disagree": 0}, "mean_difference": -0.203, "mean_absolute_difference_as_percent_of_the_mean_size": 26.8, "mean_absolute_difference_in_changes_between_members_as_percent_of_their_mean_size": 13.5}, "rev-vdW-DF2 against HSE06": {"on_each_member's_sign": {"agree": 3, "disagree": 0}, "on_each_pair's_order": {"agree": 3, "disagree": 0}, "mean_difference": -0.103, "mean_absolute_difference_as_percent_of_the_mean_size": 16.2, "mean_absolute_difference_in_changes_between_members_as_percent_of_their_mean_size": 18.0}}}, {"quantity": "the (0/-1) level, in eV above the middle of each method's own gap", "methods_and_checks": ["Plane-wave DFT, of single defects or pairs in free-standing monolayers, in cells of 72 to 252 sites at Γ, with no spin–orbit coupling. Each charge's lowest shape and spin was searched for, and charged cells are corrected to a lone defect. HSE06, r²SCAN+rVV10 and rev-vdW-DF2 are relaxed on their own lattices. The screened hybrid, whose exact exchange follows the sheet's screening, is a single point on HSE06's structure. X_Y is X on a site of Y, v a vacancy, ad an adatom and i an interstitial. The levels missed their lab check, by about 15% of the gap against 12 that were measured on substrates, and ordered those no better than chance. HSE06's type of doping was right in 24 of 26 cases. No formation energy was checked against a measurement."], "members": [{"member": "As_B–v_N in h-BN", "note": "HSE06's gap is 5.67 eV.", "HSE06": 0.69, "screened hybrid": 0.94, "r²SCAN+rVV10": 0.43, "rev-vdW-DF2": 0.52}, {"member": "As_In–v_Se in InSe", "note": "HSE06's gap is 2.27 eV.", "HSE06": 0.55, "screened hybrid": 0.44, "r²SCAN+rVV10": 0.39, "rev-vdW-DF2": 0.71}, {"member": "As_Sn–v_S in SnS₂", "note": "HSE06's gap is 2.52 eV.", "HSE06": 0.78, "screened hybrid": 0.81, "r²SCAN+rVV10": 0.77, "rev-vdW-DF2": 0.66}], "agreement": {"margin": 0.1, "all methods": {"on_each_member's_sign": {"agree": 3, "disagree": 0}, "on_each_pair's_order": {"agree": 0, "disagree": 2, "too_close_to_tell": 1}}, "screened hybrid against HSE06": {"on_each_member's_sign": {"agree": 3, "disagree": 0}, "on_each_pair's_order": {"agree": 2, "disagree": 0, "too_close_to_tell": 1}, "mean_difference": 0.0567, "mean_absolute_difference_as_percent_of_the_mean_size": 19.3, "mean_absolute_difference_in_changes_between_members_as_percent_of_their_mean_size": 156.5}, "r²SCAN+rVV10 against HSE06": {"on_each_member's_sign": {"agree": 3, "disagree": 0}, "on_each_pair's_order": {"agree": 1, "disagree": 0, "too_close_to_tell": 2}, "mean_difference": -0.143, "mean_absolute_difference_as_percent_of_the_mean_size": 21.3, "mean_absolute_difference_in_changes_between_members_as_percent_of_their_mean_size": 108.7}, "rev-vdW-DF2 against HSE06": {"on_each_member's_sign": {"agree": 3, "disagree": 0}, "on_each_pair's_order": {"agree": 0, "disagree": 1, "too_close_to_tell": 2}, "mean_difference": -0.0433, "mean_absolute_difference_as_percent_of_the_mean_size": 22.3, "mean_absolute_difference_in_changes_between_members_as_percent_of_their_mean_size": 143.5}}}]}